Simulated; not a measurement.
{"formula": "Ba2GaNbO6", "space_group": "R-3m", "property": "Bader charges", "method": {"name": "r²SCAN, with Bader's analysis of the density", "program": "our DFT code", "known_error": "In our tests on over 100 crystals, our DFT code's and VASP's mean charges of an element differed by 0.01 e in the median, and by about 0.3 e at most, in perchlorates, where our DFT code's match a calculation with all the electrons."}, "notes": ["Sites are numbered by element in the order of the structure's list, and are given only where an element's atoms differ by 0.05 e or more.", "A Bader charge is not an oxidation state: in a salt it's usually smaller, and in an alloy it also counts how the atoms share the space.", "Our own script averages the atoms' charges, and gives any maximum of the density on a bond between two like atoms of a non-metal or metalloid to those atoms.", "The remaining notes are on the crystal's structure and ground state.", "In a wide-gap oxide of Ti, V, Nb, Ta, Mo or W, the gap in r²SCAN is typically 0 to 15% below the measured edge of absorption, by our tests."], "structure": {"cell": {"a": 5.797, "c": 28.47}, "sites": [["Ba", "6c", 0, 0, 0.1285], ["Ba", "6c", 0, 0, 0.2827], ["Ga", "6c", 0, 0, 0.4054], ["Nb", "3a", 0, 0, 0], ["Nb", "3b", 0, 0, 0.5], ["O", "18h", 0.1544, 0.8456, 0.4565], ["O", "18h", 0.1639, 0.8361, 0.0398]], "relaxed_in": "r²SCAN", "starting_structure": "a calculated one from the Alexandria database"}, "values": {"mean_charges_e": {"Ba": 1.61, "Ga": 1.95, "Nb": 2.82, "O": -1.33}, "charges_of_unlike_sites_e": {"Nb1": 2.86, "Nb2": 2.78}, "mean_basin_volumes_Å3": {"Ba": 22.0, "Ga": 7.2, "Nb": 8.7, "O": 13.0}}, "ground_state": {"method": "r²SCAN", "program": "our DFT code", "energy_above_hull_meV_per_atom": 45, "magnetic_order": "none"}, "notes_on_the_results": {"notes": ["The remaining notes are on the crystal's structure and ground state.", "The crystal lies 45 meV per atom above another structure of this formula, one from Alexandria in space group Fm-3m."]}, "run_times": {"this_property": ["Our DFT code, r²SCAN single point with Bader charges (20 atoms, 196 k-points): 28 s on 4 vCPUs (AMD EPYC)."]}}